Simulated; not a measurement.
{"formula": "LaS", "space_group": "Fm-3m", "property": "the optical frequencies, with the atoms that move in each", "method": {"name": "lattice dynamics at Γ, starting from the crystal as relaxed in MS2", "program": "VASP 6.6.1", "run_in": "MS2", "as_run": ["VASP calculated the vibrations at Γ from displacements in MS2, for the relaxed crystal."], "in_general": "The harmonic frequencies at the zone centre of the primitive cell are calculated in the ground state's own method and magnetic order, for a metal or an insulator. They leave out the longitudinal shift, anharmonicity and the rest of the zone, so they can't show that a crystal is stable. Against 15 or more crystals' measurements, r²SCAN's and HSE06's highest frequency was typically 2 or 3% off, more if soft. Our DFT code gives the force constants, or VASP the forces on displaced atoms, from which our own scripts take them. The scripts impose the crystal's symmetry and the acoustic sum rule, and find the modes."}, "notes": ["VASP calculated the vibrations at Γ from displacements in MS2, for the relaxed crystal."], "structure": {"cell": {"a": 5.852}, "sites": [["La", "4a", 0, 0, 0], ["S", "4b", 0.5, 0.5, 0.5]], "relaxed_in": "MS2", "starting_structure": "a measured one from the Crystallography Open Database"}, "values": {"lowest_optical_vibration_at_Γ_in_cm⁻¹": 262, "highest_vibration_at_Γ_without_the_longitudinal_shift_in_cm⁻¹": 262}, "notes_on_the_results": {"notes": ["Optical vibrations at Γ in cm⁻¹: 262 (×3). Its kinetic energy is 81% S and 19% La.", "Each element's frequency in cm⁻¹, if one of its atoms moved in every primitive cell, all in step, with the other atoms held, as a root mean square over sites and directions: La 114 and S 237. The root mean square of all the frequencies at Γ, with the three acoustic ones as zero, is 186 cm⁻¹."]}, "run_times": {"this_calculation": ["VASP, MS2 forces in one displaced cell for Γ phonons, 2 runs (2 atoms, 16×16×16 k-mesh): 59 to 61 s each on 16 vCPUs (Intel Xeon)."]}}